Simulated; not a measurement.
{"formula": "KNaHfS3", "space_group": "C2/m", "property": "orbital make-up of the electronic states", "method": {"name": "r²SCAN, with Löwdin's projections of the states", "program": "our DFT code", "known_error": "In our tests on 61 crystals, our DFT code and VASP agreed within 0.05 eV on a centre and 1 point on a share nine times in ten, but another choice of orbitals often changes a share by 10 to 60% of itself, and typically moves a centre by 0.1 eV, or by 0.3 for an early metal's d and 0.7 for a metal's p."}, "notes": ["Our DFT code projects the states on free atoms' orbitals, made orthogonal by Löwdin's method, and our own script averages over energy, so counts and shares are approximate.", "A shell's centre is the mean energy of the middle 80% of its filled states, over all its element's atoms, and its marks are the means around their 10% and 90% points. Its count includes its share of the bonds, so a formally empty shell has one too.", "Energies are from the valence-band top, and states are counted down to −17 eV. A shell may have gaps between its marks, so its centre is a mean and needn't be a level. Weight in a distant band can pull a mark far out, and the centre too.", "The shares of the highest filled and the lowest empty state are means over any states that are degenerate with them. Those within 0.3 eV can differ, since a flatter band nearby can outweigh that state.", "The rest of the states lies in shells that aren't named, such as most elements' outer s, or in no orbital, as between the atoms. Most metals' empty p shells aren't projected on, so their neighbours' counts and shares take in part of that weight.", "These states are calculated without spin–orbit coupling, which would split Hf 5d.", "The remaining notes are on the crystal's structure and ground state.", "The gap in r²SCAN is typically 20 to 30% too narrow, by our tests."], "values": {"filled_shells": {"K 3p": {"electrons_per_atom": 6.0, "centre_eV": -12.86, "lower_mark_eV": -13.1, "upper_mark_eV": -12.2}, "Hf 5d": {"electrons_per_atom": 2.5, "centre_eV": null, "lower_mark_eV": null, "upper_mark_eV": -1.2}, "S 3p": {"electrons_per_atom": 4.9, "centre_eV": -1.71, "lower_mark_eV": -3.2, "upper_mark_eV": -0.4}}, "shares_within_0.3_eV_of_the_valence_band_top_percent": {"S 3p": 96, "Hf 5d": 2, "the rest": 2}, "shares_within_0.3_eV_of_the_conduction_band_bottom_percent": {"Hf 5d": 71, "S 3p": 13, "the rest": 16}, "shares_of_the_highest_filled_state_percent": {"S 3p": 97, "Hf 5d": 2, "the rest": 1}, "shares_of_the_lowest_empty_state_percent": {"Hf 5d": 68, "S 3p": 10, "the rest": 22}}, "structure": {"cell": {"a": 6.768, "b": 11.555, "c": 7.348, "beta": 106.55}, "sites": [["K", "4g", 0, 0.3451, 0], ["Na", "2a", 0, 0, 0], ["Na", "2d", 0, 0.5, 0.5], ["Hf", "4h", 0, 0.1685, 0.5], ["S", "4i", 0.1884, 0, 0.7077], ["S", "8j", 0.2471, 0.32, 0.7014]], "relaxed_in": "r²SCAN", "starting_structure": "a calculated one from the Open Quantum Materials Database"}, "ground_state": {"method": "r²SCAN", "program": "our DFT code", "energy_above_hull_meV_per_atom": 10, "magnetic_order": "none"}, "notes_on_the_results": {"notes": ["Part of Hf 5d lies far down, among the s bands, which pull its lower mark down to −10.9 eV, and can pull its centre too, which comes out at −3.24 eV, so neither is given as a value.", "The highest energy at which K 3p holds most of the states is −12.66 eV, and the next band begins 0.15 eV above that."]}, "run_times": {"this_property": ["Our DFT code, r²SCAN single point with density of states (12 atoms, 100 k-points, 800-point k-mesh for the density of states): 19 s on 16 vCPUs (AMD EPYC)."]}}